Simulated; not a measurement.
{"material": "amorphous Ti₀.₉Ba₀.₁O₁.₆₃N₀.₁₈ on 4H-SiC", "family": "amorphous insulators on GaN and silicon carbide", "design": {"channel": "4H-SiC", "host": "Ti", "guest": "Ba", "share": 0.1, "nitrogen": 0.1}, "what": "one periodic stack of amorphous Ti₀.₉Ba₀.₁O₁.₆₃N₀.₁₈ and 4H-SiC(0001), with two interfaces", "formula": "Ba4Ti32C120H24N8O68Si120", "method": "Quenched from the melt with the learned potential PET-MAD, and partly relaxed in r²SCAN with the channel's inner planes held. The barriers use this stack's line-up, HSE06 edges for the channel, and dielectric-dependent PBE0 edges for the vibrating glass. The channel is two mirrored halves, whose backs are capped with hydrogen and face each other across a gap.", "check_against_measurements": {"summary": "Barriers for holes were compared with 18 photoemission values from three groups, mostly of simple oxides on GaN. A change of insulator within one group's values was 0.63 eV off, against 1.03 eV for predicting no change, but among the metal oxides alone it was hardly better than predicting no change. Barriers for electrons failed the same check (1.6 eV off, no better than no change), and oxynitrides, the interface's own dipole and the other properties are unchecked.", "properties": {"barrier for holes": {"bar": "missed, with an error in a change of 0.63 eV, where 0.5 was allowed and predicting no change gives 1.03", "least_change_taken_as_resolved": "0.65 eV"}}, "failed": {"barrier for electrons": "an error in a change of 1.63 eV, against a bar of 0.50 and 1.60 for predicting no change"}}, "known_limit": "Against 12 measured cases on GaN and SiC, ten of this method's conduction edges were within about 0.8 eV, as often high as low. MgO's was about 3 eV too low, and that of an oxide of Al and Ti 1.5 eV too high. So a change in the barrier for electrons between insulators was no better than predicting none.", "caveats": ["By our own rule, a cell is partly crystallised if its cations' strongest Bragg peak is over half a perfect crystal's. Glassy ones have 0.15 to 0.4 of it, and some lie between.", "The hybrid's gaps of these glasses can miss those of real films by about 2 eV either way. Silica's is 9.9 eV against a measured 8.9 (Afanas'ev and Stesmans, 2000), and MgO's barriers on GaN are 2.3 eV for holes and 0.1 for electrons, against a measured 1.2 and 2.8 (Supardan and colleagues, 2019)."], "quench_ps": 13.8, "partly_crystallised": false, "strongest_bragg_peak_of_the_cations": 0.333, "barriers_ev": {"electrons": -0.657, "holes": 1.651}, "r2scan_gap_at_one_k_point_ev": 1.704, "largest_force_left_ev_angstrom": 0.11, "structure_from_learned_potential": {"lattice_angstrom": [[9.228, 5.328, 0.0], [-9.228, 5.328, 0.0], [0.0, 0.0, 44.766]], "sites_fractional": [["Si", 0.0059, 0.5038, 0.6123], ["Si", 0.1657, 0.836, 0.6109], ["Si", 0.0016, 0.0017, 0.6115], ["Si", 0.1704, 0.3397, 0.6129], ["Si", 0.3379, 0.669, 0.6101], ["Si", 0.3385, 0.1721, 0.6123], ["Si", 0.504, 0.5034, 0.6113], ["Si", 0.67, 0.833, 0.6149], ["Si", 0.4939, 0.9995, 0.6141], ["Si", 0.6754, 0.342, 0.6121], ["Si", 0.8383, 0.6721, 0.6115], ["Si", 0.8309, 0.162, 0.6139], ["C", 0.17, 0.6701, 0.5976], ["C", 0.333, 0.0028, 0.5979], ["C", 0.1698, 0.1713, 0.5993], ["C", 0.3368, 0.5013, 0.5971], ["C", 0.5057, 0.8382, 0.5994], ["C", 0.5051, 0.3372, 0.5978], ["C", 0.67, 0.67, 0.5985], ["C", 0.8329, 0.9987, 0.5985], ["C", 0.6655, 0.1672, 0.6002], ["C", 0.8405, 0.506, 0.5977], ["C", 0.0013, 0.8363, 0.5969], ["C", 0.9991, 0.3324, 0.5994], ["Si", 0.1668, 0.6671, 0.5557], ["Si", 0.3335, 0.0006, 0.5559], ["Si", 0.1672, 0.1677, 0.5564], ["Si", 0.3337, 0.4997, 0.5555], ["Si", 0.5019, 0.8349, 0.5566], ["Si", 0.5008, 0.3338, 0.5559], ["Si", 0.6672, 0.6677, 0.5561], ["Si", 0.8326, 0.9993, 0.5564], ["Si", 0.6661, 0.1664, 0.5569], ["Si", 0.8346, 0.501, 0.5558], ["Si", 1.0, 0.8337, 0.5554], ["Si", 0.9994, 0.3327, 0.5566], ["C", 0.1667, 0.5, 0.542], ["C", 0.3333, 0.8333, 0.542], ["C", 0.1667, 1.0, 0.542], ["C", 0.3333, 0.3333, 0.542], ["C", 0.5, 0.6667, 0.542], ["C", 0.5, 0.1667, 0.542], ["C", 0.6667, 0.5, 0.542], ["C", 0.8333, 0.8333, 0.542], ["C", 0.6667, 1.0, 0.542], ["C", 0.8333, 0.3333, 0.542], ["C", 0.0, 0.6667, 0.542], ["C", 0.0, 0.1667, 0.542], ["Si", 0.1667, 0.5, 0.4997], ["Si", 0.3333, 0.8333, 0.4997], ["Si", 0.1667, 1.0, 0.4997], ["Si", 0.3333, 0.3333, 0.4997], ["Si", 0.5, 0.6667, 0.4997], ["Si", 0.5, 0.1667, 0.4997], ["Si", 0.6667, 0.5, 0.4997], ["Si", 0.8333, 0.8333, 0.4997], ["Si", 0.6667, 1.0, 0.4997], ["Si", 0.8333, 0.3333, 0.4997], ["Si", 0.0, 0.6667, 0.4997], ["Si", 0.0, 0.1667, 0.4997], ["C", 0.1667, 0.6667, 0.4856], ["C", 0.3333, 0.0, 0.4856], ["C", 0.1667, 0.1667, 0.4856], ["C", 0.3333, 0.5, 0.4856], ["C", 0.5, 0.8333, 0.4856], ["C", 0.5, 0.3333, 0.4856], ["C", 0.6667, 0.6667, 0.4856], ["C", 0.8333, 0.0, 0.4856], ["C", 0.6667, 0.1667, 0.4856], ["C", 0.8333, 0.5, 0.4856], ["C", 0.0, 0.8333, 0.4856], ["C", 0.0, 0.3333, 0.4856], ["Si", 0.1667, 0.6667, 0.4434], ["Si", 0.3333, 0.0, 0.4434], ["Si", 0.1667, 0.1667, 0.4434], ["Si", 0.3333, 0.5, 0.4434], ["Si", 0.5, 0.8333, 0.4434], ["Si", 0.5, 0.3333, 0.4434], ["Si", 0.6667, 0.6667, 0.4434], ["Si", 0.8333, 0.0, 0.4434], ["Si", 0.6667, 0.1667, 0.4434], ["Si", 0.8333, 0.5, 0.4434], ["Si", 0.0, 0.8333, 0.4434], ["Si", 0.0, 0.3333, 0.4434], ["C", 1.0, 0.5, 0.4295], ["C", 0.1667, 0.8333, 0.4295], ["C", 0.0, 0.0, 0.4295], ["C", 0.1667, 0.3333, 0.4295], ["C", 0.3333, 0.6667, 0.4295], ["C", 0.3333, 0.1667, 0.4295], ["C", 0.5, 0.5, 0.4295], ["C", 0.6667, 0.8333, 0.4295], ["C", 0.5, 1.0, 0.4295], ["C", 0.6667, 0.3333, 0.4295], ["C", 0.8333, 0.6667, 0.4295], ["C", 0.8333, 0.1667, 0.4295], ["Si", 1.0, 0.5, 0.3872], ["Si", 0.1667, 0.8333, 0.3872], ["Si", 0.0, 0.0, 0.3872], ["Si", 0.1667, 0.3333, 0.3872], ["Si", 0.3333, 0.6667, 0.3872], ["Si", 0.3333, 0.1667, 0.3872], ["Si", 0.5, 0.5, 0.3872], ["Si", 0.6667, 0.8333, 0.3872], ["Si", 0.5, 1.0, 0.3872], ["Si", 0.6667, 0.3333, 0.3872], ["Si", 0.8333, 0.6667, 0.3872], ["Si", 0.8333, 0.1667, 0.3872], ["C", 0.1667, 0.6667, 0.3731], ["C", 0.3333, 0.0, 0.3731], ["C", 0.1667, 0.1667, 0.3731], ["C", 0.3333, 0.5, 0.3731], ["C", 0.5, 0.8333, 0.3731], ["C", 0.5, 0.3333, 0.3731], ["C", 0.6667, 0.6667, 0.3731], ["C", 0.8333, 0.0, 0.3731], ["C", 0.6667, 0.1667, 0.3731], ["C", 0.8333, 0.5, 0.3731], ["C", 0.0, 0.8333, 0.3731], ["C", 0.0, 0.3333, 0.3731], ["H", 0.1667, 0.6667, 0.3492], ["H", 0.3333, 0.0, 0.3492], ["H", 0.1667, 0.1667, 0.3492], ["H", 0.3333, 0.5, 0.3492], ["H", 0.5, 0.8333, 0.3492], ["H", 0.5, 0.3333, 0.3492], ["H", 0.6667, 0.6667, 0.3492], ["H", 0.8333, 0.0, 0.3492], ["H", 0.6667, 0.1667, 0.3492], ["H", 0.8333, 0.5, 0.3492], ["H", 0.0, 0.8333, 0.3492], ["H", 0.0, 0.3333, 0.3492], ["Si", 0.9988, 0.5005, 0.0011], ["Si", 0.166, 0.8359, 0.0002], ["Si", 0.9982, 0.9996, 0.9989], ["Si", 0.1606, 0.3326, 0.9993], ["Si", 0.3344, 0.6697, 0.9995], ["Si", 0.3325, 0.1665, 1.0], ["Si", 0.5014, 0.5028, 0.9992], ["Si", 0.6641, 0.8333, 0.9989], ["Si", 0.497, 0.9991, 0.0006], ["Si", 0.6633, 0.3311, 0.0006], ["Si", 0.8318, 0.6702, 0.9996], ["Si", 0.8313, 0.1689, 0.9997], ["C", 0.1671, 0.6684, 0.0137], ["C", 0.3328, 0.0009, 0.0147], ["C", 0.1649, 0.1671, 0.0131], ["C", 0.3319, 0.5, 0.0125], ["C", 0.5002, 0.8344, 0.0142], ["C", 0.4981, 0.3352, 0.0137], ["C", 0.6657, 0.6688, 0.014], ["C", 0.8314, 0.0005, 0.0127], ["C", 0.6643, 0.1651, 0.0145], ["C", 0.8309, 0.5018, 0.0134], ["C", 0.9982, 0.8338, 0.0142], ["C", 0.9969, 0.333, 0.015], ["Si", 0.1671, 0.6671, 0.056], ["Si", 0.3333, 0.0002, 0.0564], ["Si", 0.1661, 0.1665, 0.0557], ["Si", 0.3331, 0.4999, 0.0555], ["Si", 0.5003, 0.8336, 0.0562], ["Si", 0.4995, 0.3338, 0.056], ["Si", 0.6666, 0.6672, 0.056], ["Si", 0.8329, 1.0, 0.0556], ["Si", 0.6664, 0.1662, 0.0563], ["Si", 0.8328, 0.5006, 0.056], ["Si", 0.9995, 0.8334, 0.0561], ["Si", 0.9993, 0.3329, 0.0565], ["C", 0.1667, 0.5, 0.0702], ["C", 0.3333, 0.8333, 0.0702], ["C", 0.1667, 1.0, 0.0702], ["C", 0.3333, 0.3333, 0.0702], ["C", 0.5, 0.6667, 0.0702], ["C", 0.5, 0.1667, 0.0702], ["C", 0.6667, 0.5, 0.0702], ["C", 0.8333, 0.8333, 0.0702], ["C", 0.6667, 1.0, 0.0702], ["C", 0.8333, 0.3333, 0.0702], ["C", 0.0, 0.6667, 0.0702], ["C", 0.0, 0.1667, 0.0702], ["Si", 0.1667, 0.5, 0.1125], ["Si", 0.3333, 0.8333, 0.1125], ["Si", 0.1667, 1.0, 0.1125], ["Si", 0.3333, 0.3333, 0.1125], ["Si", 0.5, 0.6667, 0.1125], ["Si", 0.5, 0.1667, 0.1125], ["Si", 0.6667, 0.5, 0.1125], ["Si", 0.8333, 0.8333, 0.1125], ["Si", 0.6667, 1.0, 0.1125], ["Si", 0.8333, 0.3333, 0.1125], ["Si", 0.0, 0.6667, 0.1125], ["Si", 0.0, 0.1667, 0.1125], ["C", 0.1667, 0.6667, 0.1266], ["C", 0.3333, 0.0, 0.1266], ["C", 0.1667, 0.1667, 0.1266], ["C", 0.3333, 0.5, 0.1266], ["C", 0.5, 0.8333, 0.1266], ["C", 0.5, 0.3333, 0.1266], ["C", 0.6667, 0.6667, 0.1266], ["C", 0.8333, 0.0, 0.1266], ["C", 0.6667, 0.1667, 0.1266], ["C", 0.8333, 0.5, 0.1266], ["C", 0.0, 0.8333, 0.1266], ["C", 0.0, 0.3333, 0.1266], ["Si", 0.1667, 0.6667, 0.1687], ["Si", 0.3333, 0.0, 0.1687], ["Si", 0.1667, 0.1667, 0.1687], ["Si", 0.3333, 0.5, 0.1687], ["Si", 0.5, 0.8333, 0.1687], ["Si", 0.5, 0.3333, 0.1687], ["Si", 0.6667, 0.6667, 0.1687], ["Si", 0.8333, 0.0, 0.1687], ["Si", 0.6667, 0.1667, 0.1687], ["Si", 0.8333, 0.5, 0.1687], ["Si", 0.0, 0.8333, 0.1687], ["Si", 0.0, 0.3333, 0.1687], ["C", 1.0, 0.5, 0.1827], ["C", 0.1667, 0.8333, 0.1827], ["C", 0.0, 0.0, 0.1827], ["C", 0.1667, 0.3333, 0.1827], ["C", 0.3333, 0.6667, 0.1827], ["C", 0.3333, 0.1667, 0.1827], ["C", 0.5, 0.5, 0.1827], ["C", 0.6667, 0.8333, 0.1827], ["C", 0.5, 1.0, 0.1827], ["C", 0.6667, 0.3333, 0.1827], ["C", 0.8333, 0.6667, 0.1827], ["C", 0.8333, 0.1667, 0.1827], ["Si", 1.0, 0.5, 0.225], ["Si", 0.1667, 0.8333, 0.225], ["Si", 0.0, 0.0, 0.225], ["Si", 0.1667, 0.3333, 0.225], ["Si", 0.3333, 0.6667, 0.225], ["Si", 0.3333, 0.1667, 0.225], ["Si", 0.5, 0.5, 0.225], ["Si", 0.6667, 0.8333, 0.225], ["Si", 0.5, 1.0, 0.225], ["Si", 0.6667, 0.3333, 0.225], ["Si", 0.8333, 0.6667, 0.225], ["Si", 0.8333, 0.1667, 0.225], ["C", 0.1667, 0.6667, 0.2391], ["C", 0.3333, 0.0, 0.2391], ["C", 0.1667, 0.1667, 0.2391], ["C", 0.3333, 0.5, 0.2391], ["C", 0.5, 0.8333, 0.2391], ["C", 0.5, 0.3333, 0.2391], ["C", 0.6667, 0.6667, 0.2391], ["C", 0.8333, 0.0, 0.2391], ["C", 0.6667, 0.1667, 0.2391], ["C", 0.8333, 0.5, 0.2391], ["C", 0.0, 0.8333, 0.2391], ["C", 0.0, 0.3333, 0.2391], ["H", 0.1667, 0.6667, 0.263], ["H", 0.3333, 0.0, 0.263], ["H", 0.1667, 0.1667, 0.263], ["H", 0.3333, 0.5, 0.263], ["H", 0.5, 0.8333, 0.263], ["H", 0.5, 0.3333, 0.263], ["H", 0.6667, 0.6667, 0.263], ["H", 0.8333, 0.0, 0.263], ["H", 0.6667, 0.1667, 0.263], ["H", 0.8333, 0.5, 0.263], ["H", 0.0, 0.8333, 0.263], ["H", 0.0, 0.3333, 0.263], ["O", 0.9083, 0.7514, 0.763], ["Ti", 0.3261, 0.0163, 0.9383], ["O", 0.1308, 0.4974, 0.9136], ["O", 0.9338, 0.1184, 0.812], ["Ti", 0.6627, 0.1909, 0.9362], ["O", 0.6508, 0.0049, 0.9192], ["O", 0.5254, 0.5213, 0.9623], ["Ti", 0.4987, 0.5021, 0.803], ["O", 0.6731, 0.8208, 0.6525], ["O", 0.2464, 0.7332, 0.6913], ["O", 0.4954, 0.1478, 0.9159], ["O", 0.1199, 0.4003, 0.7065], ["Ba", 0.2002, 0.0844, 0.8079], ["O", 0.999, 0.492, 0.965], ["Ti", 0.9586, 0.3576, 0.7247], ["N", 0.5927, 0.1296, 0.7589], ["O", 0.2714, 0.0425, 0.7574], ["Ti", 0.835, 0.4083, 0.8371], ["O", 0.9573, 0.2755, 0.7622], ["N", 0.0204, 0.5154, 0.6514], ["O", 0.9484, 0.5667, 0.8108], ["O", 0.4172, 0.1211, 0.8447], ["Ti", 0.8994, 0.8642, 0.8693], ["Ti", 0.8243, 0.0168, 0.912], ["O", 0.4582, 0.3038, 0.7858], ["O", 0.8521, 0.8479, 0.9127], ["O", 0.356, 0.69, 0.9632], ["Ti", 0.4112, 0.7812, 0.7159], ["N", 0.6979, 0.3764, 0.6501], ["O", 0.3276, 0.906, 0.8021], ["O", 0.663, 0.7086, 0.7207], ["Ti", 0.9657, 0.1432, 0.8525], ["N", 0.4776, 0.5624, 0.8415], ["O", 0.3781, 0.7788, 0.7551], ["N", 0.6008, 0.9222, 0.702], ["Ti", 0.5591, 0.6258, 0.6844], ["O", 0.9977, 0.6981, 0.9092], ["O", 0.7149, 0.3963, 0.8665], ["O", 0.9892, 0.5369, 0.8689], ["O", 0.36, 0.1886, 0.6488], ["Ba", 0.4366, 0.3141, 0.8822], ["O", 0.6582, 0.6684, 0.785], ["N", 0.1657, 0.8533, 0.9624], ["O", 0.252, 0.6042, 0.8648], ["O", 0.3338, 0.8252, 0.9133], ["O", 0.3453, 0.468, 0.7818], ["Ti", 0.3817, 0.943, 0.8414], ["Ti", 0.0026, 0.3566, 0.9405], ["O", 0.3992, 0.9602, 0.7173], ["Ti", 0.525, 0.3252, 0.6698], ["O", 0.6528, 0.3103, 0.9649], ["Ti", 0.7571, 0.7959, 0.7537], ["Ti", 0.458, 0.6867, 0.8659], ["O", 0.8472, 0.4362, 0.7073], ["O", 0.1793, 0.3697, 0.6491], ["O", 0.5124, 0.5051, 0.6481], ["Ti", 0.0901, 0.4184, 0.8761], ["Ti", 0.8276, 0.6401, 0.8022], ["O", 0.8148, 0.1763, 0.7089], ["Ti", 0.8175, 0.1379, 0.784], ["Ba", 0.3053, 0.2981, 0.7329], ["N", 0.8245, 0.3453, 0.9179], ["Ti", 1.0, 0.8834, 0.6794], ["O", 0.8296, 0.1807, 0.9628], ["Ti", 0.1939, 0.5264, 0.6705], ["Ti", 0.162, 0.7096, 0.8902], ["O", 0.1356, 0.3295, 0.9633], ["Ti", 0.9057, 0.5959, 0.736], ["Ti", 0.0245, 0.8579, 0.939], ["O", 0.1797, 0.9859, 0.6944], ["O", 0.8281, 0.6864, 0.9624], ["O", 0.8531, 0.6824, 0.6484], ["O", 0.1764, 0.9925, 0.9152], ["O", 0.9973, 0.9933, 0.6477], ["O", 0.6784, 0.4627, 0.815], ["O", 0.8146, 0.1302, 0.6498], ["O", 0.7493, 0.2555, 0.807], ["O", 0.6834, 0.5424, 0.9104], ["Ti", 0.775, 0.9998, 0.6816], ["O", 0.4552, 0.9826, 0.6502], ["O", 0.525, 0.7019, 0.9091], ["Ti", 0.2982, 0.9205, 0.6772], ["O", 0.9707, 0.2016, 0.9058], ["O", 0.4914, 0.9928, 0.9632], ["O", 0.0588, 0.0241, 0.858], ["O", 0.5356, 0.4544, 0.6997], ["Ti", 0.6121, 0.1075, 0.7163], ["Ti", 0.6616, 0.655, 0.9373], ["N", 0.8073, 0.9728, 0.87], ["O", 0.338, 0.1578, 0.9637], ["O", 0.9906, 0.9875, 0.9625], ["O", 0.4959, 0.8584, 0.8487], ["O", 0.5397, 0.2113, 0.6982], ["O", 0.1549, 0.8421, 0.6475], ["O", 0.8964, 0.9464, 0.702], ["O", 0.2028, 0.8333, 0.8603], ["O", 0.9383, 0.698, 0.7], ["O", 0.1606, 0.3083, 0.8599], ["Ba", 0.2097, 0.6013, 0.7958], ["O", 0.3375, 0.6577, 0.646], ["Ti", 0.6299, 0.3077, 0.7814], ["Ti", 0.3864, 0.9721, 0.7615], ["Ti", 0.8712, 0.5307, 0.6696], ["O", 0.9174, 0.2953, 0.8522], ["O", 0.762, 0.963, 0.7653], ["O", 0.0376, 0.553, 0.7468], ["O", 0.6514, 0.8207, 0.9616], ["Ti", 0.8329, 0.4983, 0.8991], ["Ti", 0.4794, 0.8181, 0.9353], ["O", 0.3914, 0.6008, 0.6987], ["O", 0.7427, 0.4637, 0.7587], ["O", 0.862, 0.7538, 0.8346]]}, "structure_after_r2scan": {"lattice_angstrom": [[9.228, 5.328, 0.0], [-9.228, 5.328, 0.0], [0.0, 0.0, 44.766]], "sites_fractional": [["Si", 0.0042, 0.502, 0.6121], ["Si", 0.1643, 0.8347, 0.6106], ["Si", 0.0004, 0.0005, 0.6112], ["Si", 0.1683, 0.3377, 0.6125], ["Si", 0.3359, 0.667, 0.6104], ["Si", 0.3361, 0.1699, 0.6118], ["Si", 0.5022, 0.5022, 0.6116], ["Si", 0.6685, 0.8329, 0.6144], ["Si", 0.4918, 0.9974, 0.6139], ["Si", 0.6735, 0.3407, 0.6122], ["Si", 0.8372, 0.6714, 0.6117], ["Si", 0.8296, 0.1606, 0.6141], ["C", 0.1689, 0.6689, 0.5977], ["C", 0.3315, 0.0014, 0.5977], ["C", 0.1684, 0.17, 0.5991], ["C", 0.3354, 0.5002, 0.5973], ["C", 0.5033, 0.8363, 0.5993], ["C", 0.5033, 0.3362, 0.5979], ["C", 0.6685, 0.6686, 0.5987], ["C", 0.8323, 0.9985, 0.5984], ["C", 0.6643, 0.1662, 0.6004], ["C", 0.8388, 0.5048, 0.5978], ["C", 0.0001, 0.8351, 0.5968], ["C", 0.9975, 0.3309, 0.5993], ["Si", 0.1667, 0.6669, 0.5557], ["Si", 0.3331, 0.0003, 0.5558], ["Si", 0.167, 0.1675, 0.5563], ["Si", 0.3337, 0.4995, 0.5556], ["Si", 0.5013, 0.8344, 0.5565], ["Si", 0.5006, 0.3338, 0.5559], ["Si", 0.6671, 0.6674, 0.5562], ["Si", 0.8325, 0.9993, 0.5563], ["Si", 0.6659, 0.1661, 0.5569], ["Si", 0.8345, 0.5009, 0.5558], ["Si", 0.9997, 0.8334, 0.5554], ["Si", 0.999, 0.3324, 0.5565], ["C", 0.1667, 0.5, 0.542], ["C", 0.3333, 0.8333, 0.542], ["C", 0.1667, 1.0, 0.542], ["C", 0.3333, 0.3333, 0.542], ["C", 0.5, 0.6667, 0.542], ["C", 0.5, 0.1667, 0.542], ["C", 0.6667, 0.5, 0.542], ["C", 0.8333, 0.8333, 0.542], ["C", 0.6667, 1.0, 0.542], ["C", 0.8333, 0.3333, 0.542], ["C", 0.0, 0.6667, 0.542], ["C", 0.0, 0.1667, 0.542], ["Si", 0.1667, 0.5, 0.4997], ["Si", 0.3333, 0.8333, 0.4997], ["Si", 0.1667, 1.0, 0.4997], ["Si", 0.3333, 0.3333, 0.4997], ["Si", 0.5, 0.6667, 0.4997], ["Si", 0.5, 0.1667, 0.4997], ["Si", 0.6667, 0.5, 0.4997], ["Si", 0.8333, 0.8333, 0.4997], ["Si", 0.6667, 1.0, 0.4997], ["Si", 0.8333, 0.3333, 0.4997], ["Si", 0.0, 0.6667, 0.4997], ["Si", 0.0, 0.1667, 0.4997], ["C", 0.1667, 0.6667, 0.4856], ["C", 0.3333, 0.0, 0.4856], ["C", 0.1667, 0.1667, 0.4856], ["C", 0.3333, 0.5, 0.4856], ["C", 0.5, 0.8333, 0.4856], ["C", 0.5, 0.3333, 0.4856], ["C", 0.6667, 0.6667, 0.4856], ["C", 0.8333, 0.0, 0.4856], ["C", 0.6667, 0.1667, 0.4856], ["C", 0.8333, 0.5, 0.4856], ["C", 0.0, 0.8333, 0.4856], ["C", 0.0, 0.3333, 0.4856], ["Si", 0.1667, 0.6667, 0.4434], ["Si", 0.3333, 0.0, 0.4434], ["Si", 0.1667, 0.1667, 0.4434], ["Si", 0.3333, 0.5, 0.4434], ["Si", 0.5, 0.8333, 0.4434], ["Si", 0.5, 0.3333, 0.4434], ["Si", 0.6667, 0.6667, 0.4434], ["Si", 0.8333, 0.0, 0.4434], ["Si", 0.6667, 0.1667, 0.4434], ["Si", 0.8333, 0.5, 0.4434], ["Si", 0.0, 0.8333, 0.4434], ["Si", 0.0, 0.3333, 0.4434], ["C", 1.0, 0.5, 0.4295], ["C", 0.1667, 0.8333, 0.4295], ["C", 0.0, 0.0, 0.4295], ["C", 0.1667, 0.3333, 0.4295], ["C", 0.3333, 0.6667, 0.4295], ["C", 0.3333, 0.1667, 0.4295], ["C", 0.5, 0.5, 0.4295], ["C", 0.6667, 0.8333, 0.4295], ["C", 0.5, 1.0, 0.4295], ["C", 0.6667, 0.3333, 0.4295], ["C", 0.8333, 0.6667, 0.4295], ["C", 0.8333, 0.1667, 0.4295], ["Si", 1.0, 0.5, 0.3872], ["Si", 0.1667, 0.8333, 0.3872], ["Si", 0.0, 0.0, 0.3872], ["Si", 0.1667, 0.3333, 0.3872], ["Si", 0.3333, 0.6667, 0.3872], ["Si", 0.3333, 0.1667, 0.3872], ["Si", 0.5, 0.5, 0.3872], ["Si", 0.6667, 0.8333, 0.3872], ["Si", 0.5, 1.0, 0.3872], ["Si", 0.6667, 0.3333, 0.3872], ["Si", 0.8333, 0.6667, 0.3872], ["Si", 0.8333, 0.1667, 0.3872], ["C", 0.1667, 0.6667, 0.3731], ["C", 0.3333, 0.0, 0.3731], ["C", 0.1667, 0.1667, 0.3731], ["C", 0.3333, 0.5, 0.3731], ["C", 0.5, 0.8333, 0.3731], ["C", 0.5, 0.3333, 0.3731], ["C", 0.6667, 0.6667, 0.3731], ["C", 0.8333, 0.0, 0.3731], ["C", 0.6667, 0.1667, 0.3731], ["C", 0.8333, 0.5, 0.3731], ["C", 0.0, 0.8333, 0.3731], ["C", 0.0, 0.3333, 0.3731], ["H", 0.1667, 0.6667, 0.3492], ["H", 0.3333, 0.0, 0.3492], ["H", 0.1667, 0.1667, 0.3492], ["H", 0.3333, 0.5, 0.3492], ["H", 0.5, 0.8333, 0.3492], ["H", 0.5, 0.3333, 0.3492], ["H", 0.6667, 0.6667, 0.3492], ["H", 0.8333, 0.0, 0.3492], ["H", 0.6667, 0.1667, 0.3492], ["H", 0.8333, 0.5, 0.3492], ["H", 0.0, 0.8333, 0.3492], ["H", 0.0, 0.3333, 0.3492], ["Si", 0.9995, 0.4978, 0.001], ["Si", 0.1659, 0.833, 0.0005], ["Si", 0.9981, 0.9972, 0.9989], ["Si", 0.1611, 0.3296, 0.9995], ["Si", 0.3344, 0.6665, 0.9999], ["Si", 0.3329, 0.1647, 0.0003], ["Si", 0.5016, 0.5001, 0.9995], ["Si", 0.6649, 0.831, 0.9989], ["Si", 0.4967, 0.9959, 0.001], ["Si", 0.6634, 0.3285, 0.0005], ["Si", 0.8319, 0.6668, 0.0], ["Si", 0.8314, 0.1659, 0.9999], ["C", 0.167, 0.6657, 0.0137], ["C", 0.333, 0.9989, 0.0148], ["C", 0.165, 0.1646, 0.0131], ["C", 0.332, 0.4973, 0.0125], ["C", 0.5005, 0.8318, 0.0142], ["C", 0.4987, 0.3331, 0.0138], ["C", 0.666, 0.6666, 0.014], ["C", 0.8318, 0.9985, 0.0127], ["C", 0.6645, 0.1629, 0.0144], ["C", 0.8315, 0.499, 0.0132], ["C", 0.9982, 0.8317, 0.0143], ["C", 0.9973, 0.3308, 0.0149], ["Si", 0.1669, 0.6666, 0.0561], ["Si", 0.3333, 0.9998, 0.0565], ["Si", 0.1661, 0.1661, 0.0557], ["Si", 0.333, 0.4993, 0.0556], ["Si", 0.5004, 0.8332, 0.0562], ["Si", 0.4996, 0.3334, 0.0561], ["Si", 0.6666, 0.6669, 0.0561], ["Si", 0.8329, 0.9995, 0.0556], ["Si", 0.6663, 0.1657, 0.0563], ["Si", 0.8329, 0.5, 0.056], ["Si", 0.9995, 0.8331, 0.0562], ["Si", 0.9993, 0.3325, 0.0565], ["C", 0.1667, 0.5, 0.0702], ["C", 0.3333, 0.8333, 0.0702], ["C", 0.1667, 1.0, 0.0702], ["C", 0.3333, 0.3333, 0.0702], ["C", 0.5, 0.6667, 0.0702], ["C", 0.5, 0.1667, 0.0702], ["C", 0.6667, 0.5, 0.0702], ["C", 0.8333, 0.8333, 0.0702], ["C", 0.6667, 1.0, 0.0702], ["C", 0.8333, 0.3333, 0.0702], ["C", 0.0, 0.6667, 0.0702], ["C", 0.0, 0.1667, 0.0702], ["Si", 0.1667, 0.5, 0.1125], ["Si", 0.3333, 0.8333, 0.1125], ["Si", 0.1667, 1.0, 0.1125], ["Si", 0.3333, 0.3333, 0.1125], ["Si", 0.5, 0.6667, 0.1125], ["Si", 0.5, 0.1667, 0.1125], ["Si", 0.6667, 0.5, 0.1125], ["Si", 0.8333, 0.8333, 0.1125], ["Si", 0.6667, 1.0, 0.1125], ["Si", 0.8333, 0.3333, 0.1125], ["Si", 0.0, 0.6667, 0.1125], ["Si", 0.0, 0.1667, 0.1125], ["C", 0.1667, 0.6667, 0.1266], ["C", 0.3333, 0.0, 0.1266], ["C", 0.1667, 0.1667, 0.1266], ["C", 0.3333, 0.5, 0.1266], ["C", 0.5, 0.8333, 0.1266], ["C", 0.5, 0.3333, 0.1266], ["C", 0.6667, 0.6667, 0.1266], ["C", 0.8333, 0.0, 0.1266], ["C", 0.6667, 0.1667, 0.1266], ["C", 0.8333, 0.5, 0.1266], ["C", 0.0, 0.8333, 0.1266], ["C", 0.0, 0.3333, 0.1266], ["Si", 0.1667, 0.6667, 0.1687], ["Si", 0.3333, 0.0, 0.1687], ["Si", 0.1667, 0.1667, 0.1687], ["Si", 0.3333, 0.5, 0.1687], ["Si", 0.5, 0.8333, 0.1687], ["Si", 0.5, 0.3333, 0.1687], ["Si", 0.6667, 0.6667, 0.1687], ["Si", 0.8333, 0.0, 0.1687], ["Si", 0.6667, 0.1667, 0.1687], ["Si", 0.8333, 0.5, 0.1687], ["Si", 0.0, 0.8333, 0.1687], ["Si", 0.0, 0.3333, 0.1687], ["C", 1.0, 0.5, 0.1827], ["C", 0.1667, 0.8333, 0.1827], ["C", 0.0, 0.0, 0.1827], ["C", 0.1667, 0.3333, 0.1827], ["C", 0.3333, 0.6667, 0.1827], ["C", 0.3333, 0.1667, 0.1827], ["C", 0.5, 0.5, 0.1827], ["C", 0.6667, 0.8333, 0.1827], ["C", 0.5, 1.0, 0.1827], ["C", 0.6667, 0.3333, 0.1827], ["C", 0.8333, 0.6667, 0.1827], ["C", 0.8333, 0.1667, 0.1827], ["Si", 1.0, 0.5, 0.225], ["Si", 0.1667, 0.8333, 0.225], ["Si", 0.0, 0.0, 0.225], ["Si", 0.1667, 0.3333, 0.225], ["Si", 0.3333, 0.6667, 0.225], ["Si", 0.3333, 0.1667, 0.225], ["Si", 0.5, 0.5, 0.225], ["Si", 0.6667, 0.8333, 0.225], ["Si", 0.5, 1.0, 0.225], ["Si", 0.6667, 0.3333, 0.225], ["Si", 0.8333, 0.6667, 0.225], ["Si", 0.8333, 0.1667, 0.225], ["C", 0.1667, 0.6667, 0.2391], ["C", 0.3333, 0.0, 0.2391], ["C", 0.1667, 0.1667, 0.2391], ["C", 0.3333, 0.5, 0.2391], ["C", 0.5, 0.8333, 0.2391], ["C", 0.5, 0.3333, 0.2391], ["C", 0.6667, 0.6667, 0.2391], ["C", 0.8333, 0.0, 0.2391], ["C", 0.6667, 0.1667, 0.2391], ["C", 0.8333, 0.5, 0.2391], ["C", 0.0, 0.8333, 0.2391], ["C", 0.0, 0.3333, 0.2391], ["H", 0.1667, 0.6667, 0.263], ["H", 0.3333, 0.0, 0.263], ["H", 0.1667, 0.1667, 0.263], ["H", 0.3333, 0.5, 0.263], ["H", 0.5, 0.8333, 0.263], ["H", 0.5, 0.3333, 0.263], ["H", 0.6667, 0.6667, 0.263], ["H", 0.8333, 0.0, 0.263], ["H", 0.6667, 0.1667, 0.263], ["H", 0.8333, 0.5, 0.263], ["H", 0.0, 0.8333, 0.263], ["H", 0.0, 0.3333, 0.263], ["O", 0.9005, 0.7419, 0.7635], ["Ti", 0.3281, 0.0138, 0.9394], ["O", 0.1315, 0.4813, 0.913], ["O", 0.9469, 0.1132, 0.8158], ["Ti", 0.6632, 0.1857, 0.9367], ["O", 0.6455, 0.9964, 0.9196], ["O", 0.5253, 0.5165, 0.9626], ["Ti", 0.492, 0.49, 0.804], ["O", 0.6727, 0.825, 0.6519], ["O", 0.2408, 0.7283, 0.6909], ["O", 0.4957, 0.1411, 0.9162], ["O", 0.1122, 0.3949, 0.7066], ["Ba", 0.1878, 0.0629, 0.8111], ["O", 0.0021, 0.4877, 0.9646], ["Ti", 0.9532, 0.348, 0.7261], ["N", 0.5745, 0.1246, 0.7587], ["O", 0.2547, 0.0308, 0.7587], ["Ti", 0.8372, 0.3996, 0.8373], ["O", 0.9674, 0.2676, 0.7632], ["N", 0.017, 0.5122, 0.6513], ["O", 0.9481, 0.5602, 0.8113], ["O", 0.427, 0.1192, 0.8449], ["Ti", 0.8837, 0.8465, 0.8702], ["Ti", 0.8137, 0.9964, 0.9147], ["O", 0.4519, 0.2957, 0.788], ["O", 0.8456, 0.8307, 0.9136], ["O", 0.3548, 0.6828, 0.9634], ["Ti", 0.4042, 0.7762, 0.7157], ["N", 0.6931, 0.3762, 0.6504], ["O", 0.3268, 0.9018, 0.8025], ["O", 0.6616, 0.6991, 0.7209], ["Ti", 0.9653, 0.1336, 0.859], ["N", 0.483, 0.5595, 0.8429], ["O", 0.3708, 0.7735, 0.7552], ["N", 0.5938, 0.9166, 0.7024], ["Ti", 0.5495, 0.6103, 0.6863], ["O", 0.9992, 0.693, 0.9093], ["O", 0.719, 0.3867, 0.8671], ["O", 0.9936, 0.5357, 0.8692], ["O", 0.3544, 0.1825, 0.6485], ["Ba", 0.4378, 0.3089, 0.8837], ["O", 0.6497, 0.654, 0.7852], ["N", 0.1671, 0.8478, 0.9625], ["O", 0.259, 0.6075, 0.8638], ["O", 0.3337, 0.8157, 0.9127], ["O", 0.3396, 0.4615, 0.7836], ["Ti", 0.3883, 0.9411, 0.8413], ["Ti", 0.0032, 0.3498, 0.9411], ["O", 0.3904, 0.9541, 0.7175], ["Ti", 0.5168, 0.3163, 0.6695], ["O", 0.6534, 0.3072, 0.9646], ["Ti", 0.7504, 0.7846, 0.7551], ["Ti", 0.4668, 0.6889, 0.8662], ["O", 0.8419, 0.4287, 0.7075], ["O", 0.174, 0.3644, 0.6489], ["O", 0.509, 0.5013, 0.6487], ["Ti", 0.1054, 0.4244, 0.8745], ["Ti", 0.8228, 0.6276, 0.8026], ["O", 0.8079, 0.1693, 0.7105], ["Ti", 0.8373, 0.133, 0.7879], ["Ba", 0.2913, 0.2794, 0.7353], ["N", 0.8257, 0.335, 0.9177], ["Ti", 0.995, 0.8764, 0.6784], ["O", 0.8293, 0.1747, 0.9627], ["Ti", 0.1868, 0.5187, 0.6702], ["Ti", 0.1628, 0.7111, 0.8893], ["O", 0.1354, 0.3221, 0.9633], ["Ti", 0.8986, 0.586, 0.7362], ["Ti", 0.0264, 0.8529, 0.9395], ["O", 0.174, 0.9797, 0.6942], ["O", 0.8294, 0.6803, 0.9627], ["O", 0.853, 0.6809, 0.6488], ["O", 0.1776, 0.9852, 0.9156], ["O", 0.9966, 0.9912, 0.6473], ["O", 0.6787, 0.4517, 0.8163], ["O", 0.8134, 0.1307, 0.6502], ["O", 0.7544, 0.2467, 0.8066], ["O", 0.6846, 0.5332, 0.9107], ["Ti", 0.7678, 0.9911, 0.6804], ["O", 0.4514, 0.9781, 0.6499], ["O", 0.5268, 0.6964, 0.9093], ["Ti", 0.2951, 0.9166, 0.6769], ["O", 0.962, 0.1736, 0.9056], ["O", 0.4893, 0.9866, 0.9635], ["O", 0.0486, 0.0084, 0.8617], ["O", 0.5175, 0.4366, 0.7009], ["Ti", 0.6059, 0.1009, 0.7168], ["Ti", 0.6639, 0.647, 0.9377], ["N", 0.7938, 0.9557, 0.8715], ["O", 0.3387, 0.1557, 0.9639], ["O", 0.989, 0.9819, 0.9623], ["O", 0.5031, 0.8568, 0.8478], ["O", 0.5346, 0.2005, 0.6967], ["O", 0.1515, 0.8388, 0.6473], ["O", 0.8889, 0.9388, 0.7004], ["O", 0.206, 0.8357, 0.8596], ["O", 0.9338, 0.6905, 0.7003], ["O", 0.1667, 0.2994, 0.8632], ["Ba", 0.2089, 0.6007, 0.7961], ["O", 0.3326, 0.6524, 0.6464], ["Ti", 0.6237, 0.2961, 0.7826], ["Ti", 0.3753, 0.9651, 0.7612], ["Ti", 0.8677, 0.5252, 0.6699], ["O", 0.9302, 0.2953, 0.8519], ["O", 0.7707, 0.9577, 0.7679], ["O", 0.0313, 0.5453, 0.7475], ["O", 0.6551, 0.8195, 0.9614], ["Ti", 0.8363, 0.491, 0.8995], ["Ti", 0.4769, 0.8096, 0.9358], ["O", 0.3854, 0.5949, 0.6996], ["O", 0.7374, 0.4527, 0.7598], ["O", 0.8576, 0.7465, 0.8342]]}, "definitions": "The barrier for holes is the channel's valence edge less the insulator's, and that for electrons is the insulator's conduction edge less the channel's. By our own rule, the glass's valence edge passes over one filled level for every 20 anions, which in oxides usually puts it 0.2 to 0.7 eV under the highest, and with nitrogen can put it further. Its conduction edge passes over up to as many empty levels that are spread over fewer than ten atoms.", "run_times": ["r²SCAN and HSE06 on the channel's crystal (8 atoms): 8 s on 16 vCPUs (Intel Xeon).", "melt, quench and vibrations of the glass with PET-MAD, 6 runs (104 atoms): 1,143 to 1,700 s each on 4 vCPUs (Intel Xeon).", "r²SCAN relaxation of the glass in the DFT code, 6 runs (104 atoms): 230 to 716 s each on 16 vCPUs (AMD EPYC, Intel Xeon).", "levels of the glass in the DFT code, once with HSE06 and twice with dielectric-dependent PBE0, 6 runs (104 atoms): 308 to 1,973 s each on 16 vCPUs (AMD EPYC, Intel Xeon).", "melt and quench of the insulator on the channel with PET-MAD, 10 runs (280 atoms): 973 to 1,430 s each on 16 vCPUs (AMD EPYC, Intel Xeon).", "r²SCAN relaxation of the stack in the DFT code, 10 runs (376 atoms): 237 to 542 s each on 16 vCPUs (AMD EPYC, Intel Xeon)."]}